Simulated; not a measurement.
{"formula": "Cs2SnI6", "space_group": "Fm-3m", "property": "the gap's shift by zero-point motion and by warming, and its slope", "method": {"name": "the gap with temperature, starting from the crystal as relaxed in r²SCAN+rVV10", "program": "VASP 6.6.1; our DFT code; the learned potential PET-OMAD; the learned potential PET-MAD; the learned potential PET-OMat", "settings": {"functional": "r2SCAN"}, "run_in": "r²SCAN", "in_general": "Second-order perturbation theory (Allen, Heine and Cardona, non-adiabatic) shifts the ground state's band edges by PBEsol's or r²SCAN's harmonic phonons, corrected for long polar waves. Thermal expansion comes from a learned potential, which relaxes the crystal itself, and its effect from the ground state's method. Anharmonicity, spin–orbit coupling and excitons are omitted. PBE's zero-point shifts mostly lie within 25% of measured ones (Miglio and others, 2020), and slopes are usually too gentle. A run that names no functional takes r²SCAN where the tool allows that for the crystal, and otherwise PBEsol. In our tests on 15 crystals, r²SCAN's zero-point shifts were 40% over measured ones at the median. PBEsol's shifts are ABINIT's or Quantum ESPRESSO 7.5's, with our own pseudopotentials. r²SCAN's are VASP's, from displaced supercells. Our scripts join the sums and work out α, the expansion, supercells' force constants and, outside ABINIT, the longest waves."}, "structure": {"cell": {"a": 11.613}, "sites": [["Cs", "8c", 0.25, 0.25, 0.25], ["Sn", "4a", 0, 0, 0], ["I", "24e", 0.2474, 0, 0]], "relaxed_in": "r²SCAN+rVV10", "starting_structure": "a measured one from the Crystallography Open Database"}, "values": {"zero-point_shift_of_the_gap_with_r²SCAN's_phonons_in_meV": null, "shift_of_the_gap_at_300_K_from_the_static_crystal's_with_r²SCAN's_phonons_in_meV": null, "change_of_the_gap_with_temperature_near_300_K_with_r²SCAN's_phonons_in_meV/K": null, "change_of_the_gap_with_temperature_near_300_K_at_a_fixed_lattice_with_r²SCAN's_phonons_in_meV/K": null, "zero-point_shift_of_the_gap_at_a_fixed_lattice_with_r²SCAN's_phonons_in_meV": null, "shift_of_the_gap_at_300_K_at_a_fixed_lattice_with_r²SCAN's_phonons_in_meV": null, "band_gap_at_300_K_with_r²SCAN's_phonons_in_eV": null, "Fröhlich_coupling_α_of_the_more_strongly_coupled_carrier_with_r²SCAN's_phonons": null}, "notes_on_the_results": {"notes": ["The gap with temperature, by the non-adiabatic theory of Allen, Heine and Cardona in VASP, with r²SCAN's electrons and harmonic phonons in the ground state's own cell: no result. The long polar waves need the crystal's Born charges, which couldn't be had. In r²SCAN the least direct gap is under 0.3 eV, which is the limit that we set for relying on the response to a field."]}, "run_times": {"this_calculation": ["Our DFT code, r²SCAN single point (9 atoms, 5×5×5 k-mesh): 10 s on 4 vCPUs (Intel Xeon).", "Our DFT code, r²SCAN DFPT permittivity and Born charges with their ground state (9 atoms, 5×5×5 k-mesh, 5×5×5 k-mesh for the density and further k-points of its own for the field's response): 58 s on 16 vCPUs (AMD EPYC).", "The learned potential PET-OMAD, relaxation, and quasi-harmonic phonons in supercells (9-atom unit cell): 30 s on 4 vCPUs (Intel Xeon).", "Our DFT code, r²SCAN+rVV10 single point, 4 runs (9 atoms, 5×5×5 k-mesh): 10 to 11 s each on 4 vCPUs (Intel Xeon), summing to 42 s.", "Our DFT code, r²SCAN+rVV10 single point with band energies, 4 runs (9 atoms, 4×4×4 k-mesh, bands at 32 k-points): 14 to 16 s each on 4 vCPUs (Intel Xeon), summing to 60 s.", "The learned potential PET-MAD, relaxation, and quasi-harmonic phonons in supercells (9-atom unit cell): 30 s on 4 vCPUs (Intel Xeon).", "The learned potential PET-OMat, relaxation, and quasi-harmonic phonons in supercells (9-atom unit cell): 23 s on 4 vCPUs (Intel Xeon).", "Together these used 28 vCPU-minutes."]}}